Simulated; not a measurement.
{"formula": "Sr4As2Te", "space_group": "Fd-3m", "property": "relaxed structure and formation energy", "method": {"name": "r²SCAN+rVV10", "program": "dft", "known_error": "On compounds with a large volume per atom in our tests, it missed measured formation enthalpies by 0.06 eV per atom and volumes by 1.7% on average. Its competing phases and elements may have used one too. Put on one zero, their energies agreed within 0.13 meV per atom in nine of ten, but about one magnetic run in fifty ended in another state."}, "notes": ["A learned potential took the relaxation's first steps, and DFT finished it. No distortion of lower symmetry was looked for, except any that an order of spins or orbitals brings, so the crystal may be unstable against one.", "The values with spin–orbit coupling rest on a further run, with no atom moved. All the others leave it out.", "The hull is built from a list of measured and predicted phases of these elements, in the same method. Most of those were relaxed by a learned potential and then loosely by DFT, which in a few left the potential's cell as it was.", "The formation energy is relative to fcc Sr (ferromagnetic in r²SCAN+rVV10, unlike the real metal; the moments lower that metal by about 8 meV per Sr atom), grey As and trigonal Te.", "Our list of phases has no other structure of this formula, so none was compared.", "The gap in r²SCAN+rVV10 is typically 20 to 30% too narrow, by our tests."], "values": {"formation_energy_eV_per_atom": -1.45, "energy_above_hull_meV_per_atom": 102, "cohesive_energy_eV_per_atom": 3.79, "band_gap_eV": 1.5, "gap_is_direct": false, "least_direct_gap_eV": 1.51, "density_g_per_cm3": 3.63, "volume_Å3_per_atom": 41.07, "magnetic_order": "none", "formation_energy_with_spin_orbit_eV_per_atom": -1.448, "band_gap_with_spin_orbit_eV": 1.46, "least_direct_gap_with_spin_orbit_eV": 1.46, "dimensions_of_bonding": 3, "is_polar": false, "nearest_neighbours_Å": {"Sr–As": 3.1, "Sr–Te": 3.24}, "neighbours": {"Sr": "3 As at 3.10 Å and 1 Te at 3.24 Å [SrAs₃Te tetrahedron, angles 98 to 119°]", "As": "6 Sr at 3.10 Å", "Te": "4 Sr at 3.24 Å"}, "lowest_mixture_of_other_formulas": [{"formula": "Sr3As2", "space_group": "Pnma", "share_of_atoms": 0.714, "formation_energy_eV_per_atom": -1.357, "structure_is_by_analogy": true}, {"formula": "SrTe", "space_group": "Fm-3m", "share_of_atoms": 0.286, "formation_energy_eV_per_atom": -2.04, "structure_is_from": "the Materials Project"}], "energy_above_that_mixture_meV_per_atom": 102}, "structure": {"origin_choice": 2, "cell": {"a": 13.2}, "sites": [["Sr", "32e", 0.2333, 0.2333, 0.2333], ["As", "16c", 0, 0, 0], ["Te", "8b", 0.375, 0.375, 0.375]], "relaxed_in": "r²SCAN+rVV10", "before_relaxation": {"source": "a calculated one from the Alexandria database", "space_group": "I4_1/amd", "origin_choice": 2, "cell": {"a": 9.428, "c": 13.224}, "sites": [["Sr", "16h", 0, 0.0347, 0.7658], ["As", "8c", 0, 0, 0], ["Te", "4b", 0, 0.25, 0.375]]}}, "notes_on_the_results": {"notes": ["The crystal's relaxation began in space group I4_1/amd with 14 atoms in the primitive cell, and ended within 0.03 Å of the higher symmetry of space group Fd-3m.", "Through its 3 As and 1 Te, Sr shares edges with 3 Sr, and corners with 12 Sr (Sr–As/Te–Sr 98 to 180°).", "No moments survive from a start with parallel spins.", "The band gap is indirect, from L to Γ. The least direct gap lies at Γ."]}, "run_times": {"relaxation_and_ground_state": ["The learned potential PET-MAD, first guess at the structure, which DFT may not use (14 atoms): 13 s on 4 vCPUs (Intel Xeon).", "r²SCAN+rVV10 single point, 2 runs (14 atoms, 16 k-points): 14 s and 20 s (spin-polarised) on 4 vCPUs (AMD EPYC).", "r²SCAN+rVV10 relaxation (14 atoms, 16 k-points, 5 steps): 27 s on 4 vCPUs (AMD EPYC).", "r²SCAN+rVV10 relaxation (14 atoms, 75 k-points, 2 steps): 9 s on 16 vCPUs (AMD EPYC).", "r²SCAN+rVV10 single point with band energies, 2 runs (14 atoms, 16 k-points): 10 s (bands at 20 k-points) and 14 s (bands at 37 k-points) on 16 vCPUs (AMD EPYC).", "r²SCAN+rVV10+SOC single point with band energies (14 atoms, 16 k-points, bands at 10 k-points): 17 s on 16 vCPUs (AMD EPYC).", "Together these used 18 vCPU-minutes."]}}